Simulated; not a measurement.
{"material": "amorphous SiO₂/largely crystalline HfO₂ with an oxide layer of Gd", "family": "dipole layers between amorphous silica and largely crystalline hafnia", "design": {"dopant": "Gd", "codopant": null, "share": 50}, "added_cations_1e14_per_cm2": {"Gd": 7.26}, "method": "Learned potentials made this structure. NEP89 quenched the two films, and PET-MAD relaxed them, and then, with every mass set to 25 u, melted the middle of the stack at 5000 K, held it at 3200 K for 4.5 ps, cooled it to 1400 K in 9 ps and then to 100 K, and relaxed it. r²SCAN in VASP at 420 eV (PAW, Γ point, dipole correction) then relaxed it for up to 12 steps, towards 0.12 eV/Å. Atoms tagged 0 stayed where the potentials put them, and those tagged 2 moved as one body. A threshold shift is the vacuum step of a blank, which is the same stack with a layer of HfO₂, less this stack's. The learned potential is poor for open 4f shells, so it melted Y in place of Gd, and only the DFT relaxation tells the two apart. There Gd is trivalent, with its 4f electrons held in the core, so their levels are left out of the gap. Our DFT code has no PAW file of Eu, Gd or Yb with 4f in the core, so VASP calculated these cells. The undoped ones are our DFT code's.", "check_against_measurements": "This method missed its check: for six elements, differences between mean shifts were 0.32 V off, where 0.25 was allowed and predicting no change gives 0.44. That supports a large change's direction, and not its size. The other quantities are unchecked. Measured with Gd alone, in other stacks: about −0.35 V from a cap of unknown dose, though +0.11 V without the gate's silicon overlayer (Caraveo-Frescas et al., Applied Physics Letters, 2012).", "limits": "There is no silicon channel, gate metal or fixed charge, and the layer was put at the interface by hand. The potentials have no explicit long-range electrostatics. PET-MAD's energies favour large dipoles more than r²SCAN's do, so it probably exaggerates differences between layers. The slab's free faces can set its gap. The melt's height is fixed by an assumed volume for each oxide, which the added thickness mostly repeats.", "note": "This is one small glass. Its step scatters from glass to glass by 0.6 to 1.2 V, depending on the layer, so only the mean of many is a prediction. A state's shares are of its weight inside VASP's PAW spheres, and another division would give other shares.", "zero_of_the_shifts": "The blank only adds HfO₂ to HfO₂, which should shift nothing, yet its vacuum step lies 0.26 ± 0.05 V from that of the stack with no layer, for an unknown cause. So the zero of these shifts is unsure by about that much, and those from the blank were mostly more negative than the measured ones.", "threshold_shift_of_all_cells_V": {"mean": -0.396, "standard_error": 0.07, "cells": 127, "mean_from_the_stack_with_no_layer": -0.132}, "r2SCAN": {"vacuum_step_hafnia_less_silica_eV": -0.214, "slab_gap_eV": 3.819, "highest_filled_state_shares": {"Si": 0.0, "O": 0.94, "Hf": 0.06, "Gd": 0.0}, "lowest_empty_state_shares": {"Si": 0.05, "O": 0.22, "Hf": 0.15, "Gd": 0.59}, "threshold_shift_V": -1.652, "largest_force_left_eV_per_angstrom": 0.074, "dopants": {"Gd": {"effective_coordination_number": 4.93, "oxygen_bond_angstrom": 2.275, "share_of_its_oxygens_on_Si": 0.68, "share_of_its_oxygens_on_Hf": 0.52}}, "Si_O_Si_bridges": 36, "oxygens_on_one_Si": 24, "O_O_bonds": 0}, "structure_from_the_learned_potentials": {"cell_angstrom": [10.5, 10.5, 29.0], "elements": "Si O O O O Si O Si O O O O O O O O Si O O O O Si Si O Si Si Si Si O O O O O O O O O Si O O O Si Si O O O Si O Si Si Si Si O O Si O O O O O O O Si Si O O Si Si O Si O O O O O O O Hf O O O O O O Hf Hf Hf Hf Hf Hf Hf O O Hf Hf Hf Hf Hf Hf Hf Hf Hf Hf O O O O O Hf O O O Hf O O Hf O O O O O O O O O O O O O Hf O O Hf O O O O O Hf O O O O O Gd O O O Gd O O Gd O O O Gd Gd O O Gd Gd O O Gd", "tags": "00000110011001011111111110001000100000011011111001110100100101001111111022111212111212111222212111111221221221112122111222122212221122221112211211111111111111111111", "positions_angstrom": [[9.438, 1.567, 7.531], [3.667, 6.087, 7.69], [10.252, 8.343, 5.91], [7.912, 2.169, 7.684], [0.241, 3.894, 8.812], [2.005, 5.556, 13.557], [6.01, 10.222, 14.115], [0.986, 3.529, 7.439], [6.335, 0.138, 7.445], [5.246, 7.857, 11.822], [0.578, 6.207, 13.366], [3.45, 8.221, 9.214], [4.907, 9.695, 5.554], [0.782, 0.379, 15.035], [9.073, 8.654, 8.41], [8.368, 9.806, 15.212], [10.312, 6.328, 16.032], [8.11, 1.4, 10.799], [1.437, 5.522, 10.313], [6.669, 3.297, 11.496], [3.068, 6.318, 12.497], [6.173, 6.94, 10.871], [7.07, 10.432, 18.251], [8.444, 9.944, 12.307], [10.438, 5.091, 9.886], [6.342, 1.71, 7.801], [2.511, 9.424, 8.624], [1.383, 8.343, 6.114], [4.343, 7.939, 14.213], [2.467, 2.821, 7.561], [5.47, 8.047, 7.494], [5.261, 2.635, 6.984], [8.988, 1.751, 13.45], [9.355, 0.16, 6.75], [1.267, 4.969, 6.765], [10.402, 2.577, 6.675], [9.43, 6.233, 9.15], [3.481, 10.419, 5.965], [10.253, 1.352, 8.925], [1.746, 10.294, 9.746], [5.26, 6.354, 9.657], [2.72, 5.62, 6.444], [6.554, 1.849, 10.835], [9.614, 4.552, 11.162], [6.013, 2.135, 14.055], [3.642, 1.175, 13.594], [6.208, 4.377, 12.591], [7.583, 8.795, 6.165], [6.082, 9.27, 6.63], [5.219, 0.902, 13.318], [3.835, 7.783, 12.684], [8.942, 7.666, 9.664], [2.229, 6.995, 5.68], [7.16, 4.592, 13.915], [9.071, 9.065, 6.821], [2.196, 9.582, 5.395], [4.626, 4.2, 12.779], [1.453, 8.596, 7.72], [3.56, 4.339, 5.777], [6.707, 5.736, 11.788], [3.37, 10.364, 7.606], [7.392, 7.725, 10.184], [4.518, 7.212, 8.503], [3.714, 2.834, 6.464], [0.095, 0.813, 11.512], [6.658, 0.856, 16.905], [9.328, 8.593, 12.464], [9.019, 0.931, 12.041], [5.921, 1.903, 9.36], [0.898, 1.164, 10.052], [5.583, 0.894, 11.729], [3.457, 1.497, 5.534], [0.273, 9.836, 21.578], [3.778, 2.062, 21.786], [3.555, 1.138, 18.329], [1.901, 3.925, 13.161], [5.829, 0.481, 19.148], [7.276, 0.589, 23.167], [5.655, 3.294, 19.893], [7.272, 9.835, 21.58], [5.404, 3.416, 16.292], [3.708, 3.665, 18.128], [10.428, 6.165, 17.66], [5.524, 6.996, 23.598], [7.293, 4.782, 19.575], [3.776, 0.588, 23.166], [9.181, 2.33, 18.219], [5.336, 2.385, 18.132], [3.948, 9.841, 19.301], [2.024, 8.427, 22.063], [9.025, 3.18, 22.082], [9.023, 4.554, 23.552], [2.026, 1.739, 23.602], [7.528, 1.111, 15.051], [5.525, 8.426, 22.063], [0.187, 9.891, 19.414], [10.271, 9.229, 15.529], [5.572, 7.338, 18.248], [8.915, 7.481, 18.285], [3.609, 5.09, 19.534], [2.048, 2.483, 18.073], [7.274, 5.846, 23.177], [3.774, 5.846, 23.177], [8.498, 0.503, 18.791], [9.024, 6.995, 23.598], [5.523, 9.8, 23.53], [5.548, 5.864, 19.726], [2.022, 4.554, 23.551], [5.526, 3.178, 22.083], [10.252, 9.062, 17.586], [5.293, 8.471, 19.919], [8.961, 7.294, 15.936], [0.274, 5.845, 23.176], [3.881, 6.29, 17.883], [3.773, 4.586, 21.598], [0.275, 0.589, 23.166], [9.063, 3.386, 19.939], [2.141, 2.648, 16.036], [1.893, 6.06, 19.698], [0.274, 4.587, 21.596], [5.524, 4.554, 23.551], [7.275, 4.588, 21.597], [0.492, 1.195, 18.603], [0.275, 2.064, 21.787], [9.027, 9.799, 23.531], [2.023, 6.995, 23.596], [0.248, 3.605, 17.811], [3.775, 7.31, 21.781], [0.274, 7.309, 21.779], [9.025, 8.425, 22.063], [9.238, 8.568, 19.923], [9.035, 5.965, 19.754], [2.026, 3.178, 22.083], [9.026, 1.738, 23.604], [7.274, 7.309, 21.78], [7.277, 2.064, 21.788], [4.217, 8.854, 17.567], [1.001, 7.45, 15.69], [0.306, 4.951, 19.487], [5.528, 1.738, 23.605], [2.026, 9.801, 23.531], [8.936, 2.142, 16.142], [7.202, 8.835, 17.915], [3.77, 9.834, 21.578], [9.129, 5.44, 12.983], [0.073, 8.979, 13.418], [9.902, 4.911, 15.295], [7.339, 6.163, 17.975], [0.24, 2.733, 15.097], [5.822, 6.824, 16.063], [1.919, 3.465, 19.914], [3.839, 3.308, 14.747], [8.319, 7.52, 13.15], [9.807, 8.102, 10.985], [2.882, 8.986, 12.29], [2.789, 4.154, 11.124], [6.694, 8.219, 14.624], [2.8, 5.43, 14.978], [2.025, 9.201, 19.703], [6.962, 4.878, 16.141], [3.317, 7.296, 16.075], [1.937, 2.279, 10.509], [7.395, 3.462, 17.963], [1.76, 0.021, 13.031]]}, "structure_after_r2SCAN": {"cell_angstrom": [10.5, 10.5, 29.0], "elements": "Si O O O O Si O Si O O O O O O O O Si O O O O Si Si O Si Si Si Si O O O O O O O O O Si O O O Si Si O O O Si O Si Si Si Si O O Si O O O O O O O Si Si O O Si Si O Si O O O O O O O Hf O O O O O O Hf Hf Hf Hf Hf Hf Hf O O Hf Hf Hf Hf Hf Hf Hf Hf Hf Hf O O O O O Hf O O O Hf O O Hf O O O O O O O O O O O O O Hf O O Hf O O O O O Hf O O O O O Gd O O O Gd O O Gd O O O Gd Gd O O Gd Gd O O Gd", "tags": "00000110011001011111111110001000100000011011111001110100100101001111111022111212111212111222212111111221221221112122111222122212221122221112211211111111111111111111", "positions_angstrom": [[9.438, 1.567, 7.531], [3.667, 6.087, 7.69], [10.252, 8.343, 5.91], [7.912, 2.169, 7.684], [0.241, 3.894, 8.812], [1.985, 5.606, 13.564], [6.01, 10.275, 14.157], [0.986, 3.529, 7.439], [6.335, 0.138, 7.445], [5.235, 7.865, 11.798], [0.559, 6.266, 13.378], [3.45, 8.221, 9.214], [4.907, 9.695, 5.554], [0.792, 0.425, 15.064], [9.073, 8.654, 8.41], [8.395, 9.901, 15.243], [10.292, 6.406, 16.033], [8.092, 1.454, 10.817], [1.441, 5.544, 10.291], [6.569, 3.327, 11.455], [3.043, 6.38, 12.516], [6.175, 6.952, 10.867], [7.085, 10.474, 18.266], [8.429, 9.959, 12.283], [10.442, 5.095, 9.879], [6.342, 1.71, 7.801], [2.511, 9.424, 8.624], [1.383, 8.343, 6.114], [4.387, 7.946, 14.221], [2.467, 2.821, 7.561], [5.47, 8.047, 7.494], [5.261, 2.635, 6.984], [8.978, 1.772, 13.457], [9.355, 0.16, 6.75], [1.267, 4.969, 6.765], [10.402, 2.577, 6.675], [9.43, 6.233, 9.15], [3.481, 10.419, 5.965], [10.253, 1.352, 8.925], [1.743, 10.298, 9.738], [5.262, 6.356, 9.652], [2.72, 5.62, 6.444], [6.526, 1.858, 10.836], [9.631, 4.526, 11.143], [6.044, 2.189, 14.028], [3.66, 1.25, 13.606], [6.187, 4.4, 12.589], [7.583, 8.795, 6.165], [6.082, 9.27, 6.63], [5.232, 0.941, 13.337], [3.853, 7.82, 12.7], [8.945, 7.67, 9.669], [2.229, 6.995, 5.68], [7.138, 4.612, 13.909], [9.071, 9.065, 6.821], [2.196, 9.582, 5.395], [4.606, 4.278, 12.798], [1.453, 8.596, 7.72], [3.56, 4.339, 5.777], [6.718, 5.745, 11.773], [3.37, 10.364, 7.606], [7.394, 7.73, 10.173], [4.518, 7.212, 8.503], [3.714, 2.834, 6.464], [0.061, 0.819, 11.493], [6.653, 0.889, 16.919], [9.329, 8.621, 12.474], [8.998, 0.954, 12.05], [5.905, 1.882, 9.353], [0.885, 1.159, 10.059], [5.581, 0.893, 11.74], [3.457, 1.497, 5.534], [0.295, 9.898, 21.57], [3.8, 2.125, 21.778], [3.577, 1.182, 18.375], [1.864, 3.981, 13.156], [5.848, 0.522, 19.171], [7.298, 0.652, 23.158], [5.663, 3.348, 19.903], [7.294, 9.898, 21.571], [5.487, 3.414, 16.325], [3.736, 3.699, 18.117], [10.419, 6.209, 17.655], [5.546, 7.059, 23.589], [7.323, 4.842, 19.59], [3.798, 0.651, 23.157], [9.214, 2.38, 18.24], [5.356, 2.416, 18.169], [3.973, 9.884, 19.32], [2.046, 8.49, 22.054], [9.047, 3.243, 22.074], [9.045, 4.617, 23.543], [2.048, 1.802, 23.594], [7.528, 1.182, 15.087], [5.547, 8.489, 22.054], [0.218, 9.939, 19.42], [10.278, 9.301, 15.548], [5.587, 7.371, 18.28], [8.934, 7.541, 18.315], [3.632, 5.117, 19.535], [2.081, 2.514, 18.102], [7.296, 5.909, 23.168], [3.796, 5.909, 23.168], [8.523, 0.556, 18.767], [9.046, 7.058, 23.589], [5.545, 9.863, 23.521], [5.567, 5.896, 19.73], [2.045, 4.617, 23.543], [5.548, 3.241, 22.075], [10.275, 9.111, 17.596], [5.312, 8.517, 19.927], [8.935, 7.366, 15.959], [0.296, 5.908, 23.167], [3.891, 6.336, 17.918], [3.795, 4.649, 21.589], [0.298, 0.652, 23.157], [9.106, 3.437, 19.942], [2.179, 2.65, 16.075], [1.908, 6.083, 19.686], [0.296, 4.65, 21.587], [5.546, 4.617, 23.542], [7.297, 4.651, 21.588], [0.519, 1.244, 18.627], [0.297, 2.127, 21.778], [9.05, 9.862, 23.522], [2.045, 7.058, 23.587], [0.274, 3.63, 17.786], [3.797, 7.373, 21.772], [0.296, 7.372, 21.77], [9.047, 8.488, 22.054], [9.265, 8.631, 19.926], [9.068, 6.018, 19.767], [2.049, 3.241, 22.074], [9.048, 1.801, 23.596], [7.296, 7.372, 21.771], [7.299, 2.127, 21.78], [4.256, 8.906, 17.593], [0.976, 7.525, 15.69], [0.321, 4.994, 19.488], [5.55, 1.802, 23.596], [2.048, 9.864, 23.522], [8.904, 2.237, 16.163], [7.219, 8.876, 17.928], [3.792, 9.897, 21.569], [9.112, 5.449, 12.966], [0.058, 9.035, 13.434], [9.852, 4.99, 15.31], [7.365, 6.231, 18.022], [0.262, 2.821, 15.145], [5.826, 6.825, 16.113], [1.944, 3.514, 19.909], [3.878, 3.364, 14.813], [8.324, 7.548, 13.164], [9.804, 8.103, 10.994], [2.93, 9.057, 12.321], [2.814, 4.166, 11.127], [6.739, 8.258, 14.698], [2.752, 5.469, 14.999], [2.047, 9.25, 19.706], [7.068, 4.901, 16.168], [3.315, 7.367, 16.112], [1.929, 2.265, 10.54], [7.432, 3.506, 18.015], [1.76, 0.107, 13.02]]}, "run_times": ["melt and quench of 2 cells with the learned potential PET-MAD, 64 runs (164 atoms): 2,354 to 4,982 s each on 4 vCPUs (AMD EPYC, Intel Xeon).", "r²SCAN relaxation in VASP, 128 runs (164 atoms): 1,077 to 14,718 s each on 16 vCPUs (AMD EPYC, Intel Xeon).", "HSE06 single point in VASP, 4 runs (164 atoms): 1,086 to 1,858 s each on 16 vCPUs (AMD EPYC)."]}